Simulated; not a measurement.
{"formula": "La2YbSi2", "space_group": "P4/mbm", "property": "relaxed structure and formation energy", "method": {"name": "r²SCAN", "program": "dft", "known_error": "On alloys and other crystals with few anions or none in our tests, it missed measured formation enthalpies by 0.05 eV per atom and volumes by 1.5% on average. Its competing phases and elements may have used any of our builds. Put on one zero, their energies agreed within 0.13 meV per atom in nine of ten, but about one magnetic run in fifty ended in another state."}, "notes": ["A learned potential took the relaxation's first steps, and DFT finished it. No distortion of lower symmetry was looked for, except any that an order of spins or orbitals brings, so the crystal may be unstable against one.", "The hull is built from a list of measured and predicted phases of these elements, in the same method. Most of those were relaxed by a learned potential and then loosely by DFT, which in a few left the potential's cell as it was.", "The states at the Fermi level are averaged over about 0.1 eV.", "The formation energy is relative to double hcp La, fcc Yb and diamond Si.", "Our list of phases has no other structure of this formula, so none was compared.", "r²SCAN binds trivalent Yb too weakly, by about 0.6 eV for each Yb atom beyond its usual error, and divalent YbCl₂ by 0.4, in our tests against measurement. It also puts Yb's filled 4f levels too high, which narrows the gap of a compound of divalent Yb or closes it."], "values": {"formation_energy_eV_per_atom": -0.775, "energy_above_hull_meV_per_atom": 0, "cohesive_energy_eV_per_atom": 4.62, "band_gap_eV": 0.0, "states_at_fermi_level_per_eV_per_atom": 0.56, "unenhanced_sommerfeld_coefficient_mJ_per_K2_per_mol_of_atoms": 1.31, "density_g_per_cm3": 6.2, "volume_Å3_per_atom": 27.17, "magnetic_order": "none", "formation_energy_with_spin_orbit_eV_per_atom": -0.78, "band_gap_with_spin_orbit_eV": 0.0, "states_at_fermi_level_with_spin_orbit_per_eV_per_atom": null, "dimensions_of_bonding": 3, "is_polar": false, "nearest_neighbours_Å": {"Si–Si": 2.42, "Yb–Si": 3.13, "La–Si": 3.23}, "neighbours": {"La": "6 Si at 3.23 Å, 4 Yb at 3.64 Å and 5 La (1 at 3.92 and 4 at 4.02 Å)", "Yb": "4 Si at 3.13 Å and 8 La at 3.64 Å", "Si": "1 Si at 2.42 Å, 2 Yb at 3.13 Å and 6 La at 3.23 Å"}, "lowest_mixture_of_other_formulas": [{"formula": "La2Yb3Si4", "space_group": "P2_1/c", "share_of_atoms": 0.514, "formation_energy_eV_per_atom": -0.798, "structure_is_by_analogy": true}, {"formula": "La5Si3", "space_group": "I4/mcm", "share_of_atoms": 0.457, "formation_energy_eV_per_atom": -0.676, "structure_is_from": "the Materials Project"}, {"formula": "Yb", "space_group": "Im-3m", "share_of_atoms": 0.029, "formation_energy_eV_per_atom": -0.024, "lies_below_the_elements_reference": true, "structure_is_from": "the Materials Project"}], "energy_above_that_mixture_meV_per_atom": -55}, "structure": {"cell": {"a": 7.738, "c": 4.539}, "sites": [["La", "4g", 0.1789, 0.6789, 0], ["Yb", "2b", 0, 0, 0.5], ["Si", "4h", 0.3895, 0.8895, 0.5]], "relaxed_in": "r²SCAN", "before_relaxation": {"source": "a guess, made by putting other elements into another crystal's structure, and relaxing or resizing it with learned potentials", "space_group": "P4/mbm", "cell": {"a": 7.75, "c": 4.557}, "sites": [["La", "4g", 0.1775, 0.6775, 0], ["Yb", "2b", 0, 0, 0.5], ["Si", "4h", 0.3886, 0.8886, 0.5]]}}, "notes_on_the_results": {"notes": ["The values with spin–orbit coupling rest on a further run, with no atom moved. All the others leave it out. The states vary steeply with energy near the Fermi level, so their average can be far from the density at that level itself.", "The relaxed crystal is itself among the listed phases, one built by analogy with a form of La₂TmSi₂.", "No lower state came from starting with parallel or opposed spins. The first, coarse run had moments, which died in the relaxation."]}, "run_times": {"relaxation_and_ground_state": ["The learned potential PET-MAD, first guess at the structure, which DFT may not use (10 atoms): 10 s on 4 vCPUs (AMD EPYC).", "r²SCAN single point, 8 runs (10 atoms): from 14 s (160 k-points, light settings) to 26 s (160 k-points, spin-polarised, light settings) on 4 vCPUs (Intel Xeon), summing to 2.8 min.", "r²SCAN single point, 3 runs (20 atoms, spin-polarised, light settings): from 23 s (96 k-points) to 27 s (80 k-points) on 16 vCPUs (Intel Xeon), summing to 73 s.", "r²SCAN relaxation, 2 runs (10 atoms, 160 k-points, spin-polarised, 5 steps): 15 to 20 s each on 16 vCPUs (Intel Xeon).", "r²SCAN single point with band energies (10 atoms, 160 k-points, bands at 90 k-points): 10 s on 16 vCPUs (Intel Xeon).", "r²SCAN single point with density of states (10 atoms, 64 k-points, 512-point k-mesh for the density of states): 29 s on 4 vCPUs (Intel Xeon).", "r²SCAN+SOC single point with density of states (10 atoms, 64 k-points, 512-point k-mesh for the density of states): 27 s on 16 vCPUs (Intel Xeon).", "Together these used 52 vCPU-minutes."]}}